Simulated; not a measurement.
{"formula": "Ca2ZrTaN4", "space_group": "P2/m", "property": "optical response and colour of a metal", "method": {"name": "r²SCAN", "program": "dft", "known_error": "In our tests on 21 metals, its reflectance near 633 nm missed the measured one by 4 percentage points in the median, but by 19 to 28 in copper, TiN and AuAl₂, and in an earlier test by 38 in VN."}, "notes": ["The spectrum is that of independent particles, without local fields or spin–orbit coupling. The free electrons' damping isn't calculated, but taken as 0.1 eV. The transitions between bands are smeared by 0.1 eV, and their lifetimes, which would smooth peaks and dips, are left out.", "A reflectance is a flat surface's at normal incidence, and the colour is that of its mirror reflection in daylight. They and ε are means over polarisations. The film is free-standing and has that mean ε, and the sunlight is AM1.5G. The sphere is far smaller than the wavelength, and a value for a range is a mean over photon energy. The dip is the lowest clear local minimum from 390 to 750 nm, and its place is only rough.", "The lowest plasmon is taken as the first energy at which ε₁ rises through zero with an ε₂ under 2, or under 5 if that zero is sharp. The strongest peak of energy loss can lie far higher."], "values": {"unscreened_plasma_energy_of_free_electrons_eV": 4.36, "least_unscreened_plasma_energy_over_polarisations_eV": 4.05, "polarisation_of_plasmon_and_onset": "in the direction in which the crystal conducts best", "lowest_plasmon_eV": 1.63, "interband_onset_eV": null, "width_of_clear_window_above_plasmon_eV": 0.96, "reflectance_percent": {"450 nm": 27, "550 nm": 16, "633 nm": 10, "650 nm": 8}, "permittivity_at_633_nm": {"ε1": 3.5, "ε2": 0.66}, "dip_in_reflectance": {"wavelength_nm": 720, "reflectance_percent": 3}, "interband_ε2": {"0.5 eV": 1.3, "0.75 eV": 2.9, "1 eV": 1.0, "1.25 eV": 0.54, "1.5 eV": 0.3, "2 eV": 0.42, "3 eV": 6.0, "5 eV": 3.0}, "colour_CIELAB": {"L*": 47, "a*": -3, "b*": -20, "C*": 20}, "sunlight_absorbed_by_an_opaque_piece_percent": 58, "daylight_through_a_10_nm_film_percent": 87, "width_of_hyperbolic_range_eV": 0.0, "absorption_of_a_small_sphere_in_water_um2_per_um3": {"400 to 700 nm": 4.1, "700 to 1350 nm": 26}, "mean_interband_ε2_from_800_to_2500_nm": 1.3}, "structure": {"cell": {"a": 5.605, "b": 3.232, "c": 5.862, "beta": 108.49}, "sites": [["Ca", "1a", 0, 0, 0], ["Ca", "1e", 0.5, 0.5, 0], ["Zr", "1f", 0, 0.5, 0.5], ["Ta", "1g", 0.5, 0, 0.5], ["N", "2m", 0.2491, 0, 0.713], ["N", "2n", 0.2716, 0.5, 0.2877]], "relaxed_in": "r²SCAN", "starting_structure": "a calculated one from the Alexandria database"}, "ground_state": {"method": "r²SCAN", "program": "dft", "energy_above_hull_meV_per_atom": 7, "magnetic_order": "none"}, "notes_on_the_results": {"notes": ["The free electrons' plasma energy is 4.36 eV (4.6 along b, 4.4 at 3° from a and 4.1 nearly perpendicular to the ab plane). The plasmon is given for light polarised in the direction in which the crystal conducts best. With the transitions between bands, the lowest plasmon lies at 1.63 eV, where that polarisation's ε₁ rises through zero and ε₂, with the free electrons' part, is 0.79.", "Up to 8 eV, the mean ε₂ of the transitions between bands has local peaks of 3.2 at 0.7 eV and 8.6 at 3.4 eV. For light polarised in the direction in which the crystal conducts best, the ε₂ of the transitions between bands is already over 1 at 0.3 eV, the lowest energy that is looked at, so no onset is given. But it falls under 1 higher up. Counting only energies below 5 eV, it stays there longest from 0.58 eV, and that stretch ends at 2.59 eV. It stays under 1 from the plasmon up to 2.59 eV, which is a clear window of 0.96 eV.", "At 633 nm, depending on the polarisation, the reflectance runs from 8 to 11%, a contrast of 3 points.", "Between 0.5 and 5 eV, a small sphere of it in water absorbs with its most prominent peak at 1.35 eV, where its cross-section for each volume is 93 μm² per μm³ and ε is −3.2 + 1.3i for the polarisation that absorbs most. The sphere's plasmon needs ε₁ near −3.5 and a small ε₂.", "From 1.55 eV to 1.62 eV, ε₁ is negative for one polarisation and positive for another. But to count as hyperbolic it has to be larger in size than ε₂ in both, and no such range is 0.05 eV wide. Within that stretch it comes nearest at 1.58 eV, where ε is −0.57 + 0.83i along b and 0.43 + 0.72i at 46° from a."]}, "run_times": {"this_property": ["r²SCAN single point with independent-particle optics (8 atoms, 616 k-points, 308-point k-mesh for the optics, 87 bands, k·p interpolation between the k-points): 54 s on 4 vCPUs (AMD EPYC)."]}}